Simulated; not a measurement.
{"formula": "Zn2TeSe", "space_group": "P-4m2", "property": "point defect", "of": {"defect": "Al on Zn's site"}, "method": {"name": "r²SCAN+rVV10 supercell at one k-point, searched from several starting structures in PBEsol, corrected for its size, and set against HSE06's band edges", "program": "VASP 6.6.1, with our DFT code for the band edges and the permittivity, and pydefect 0.10.1 for the correction", "known_error": "Twenty donors' levels were 0.15 eV from measured ones on average, but the seven deeper than 0.1 eV were 0.4 off and the worst 1.4; formation energies were 0.5 eV off for Schottky and Frenkel pairs, nearly all in halides, and a like calculation of neutral oxygen vacancies was 0.8 eV off."}, "notes": ["Charges from +1 to −1 were calculated, in a supercell of 48 atoms whose images lie 11.0 Å apart. There, at one mean-value k-point, away from Γ, VASP relaxed eleven defect structures with PBEsol, and then, with r²SCAN+rVV10, the best at each charge that the defect held. A relaxation stops, often at its first step in the second functional, once it is predicted to gain under 4 meV more in the first or 8 meV in the second, and that gain is counted. One that runs out of steps may have up to 50 meV left. The size correction (after Kumagai and Oba) uses a static permittivity of 9.9 to 10.1 by axis.", "A DX centre isn't ruled out, since the search has missed that deep state of charge −1 in other such donors. Only the nearest neighbours are listed, so longer bonds may be left out.", "The remaining notes are on the crystal's structure and ground state.", "The gap in r²SCAN+rVV10 is typically 20 to 30% too narrow, by our tests.", "With spin–orbit coupling a gap in r²SCAN+rVV10 is usually too narrow, so it needn't be nearer the real one than the gap without."], "caution": "The crystal's structure or ground state is in some doubt; see the notes after the results.", "values": {"host_band_gap_eV": 1.99, "stable_charges": [1, 0], "transition_levels": [{"charges": "+1/0", "above_valence_band_eV": 1.97, "below_conduction_band_eV": 0.02, "kind": "shallow donor"}], "formation_energy_with_fermi_level_at_valence_band_top_eV": {"+1": -0.9, "0": 1.07, "-1": 3.67}, "formation_energy_with_fermi_level_in_mid_gap_eV": 0.09, "growth_for_these_energies": {"favours_the_defect": "most", "chemical_potentials_from_elements_at_0_K_eV": {"Al": -0.1, "Zn": 0.0}, "in_equilibrium_with": ["the phases into which the crystal would decompose, in its place", "elemental Zn", "solid ZnTe from the Materials Project", "solid ZnAl₂Se₄ from the Materials Project"]}}, "structure": {"cell": {"a": 4.152, "c": 5.847}, "sites": [["Zn", "2g", 0, 0.5, 0.2686], ["Te", "1a", 0, 0, 0], ["Se", "1c", 0.5, 0.5, 0.5]], "relaxed_in": "r²SCAN+rVV10", "starting_structure": "an ordered model of a disordered alloy, made by putting other elements into a structure from the Materials Project or the Crystallography Open Database and relaxing it with the learned potential PET-OMat"}, "ground_state": {"method": "r²SCAN+rVV10", "program": "our DFT code", "energy_above_hull_meV_per_atom": 25, "magnetic_order": "none"}, "repeats": [{"of": "the study of a defect", "report": ["With r²SCAN+rVV10, our DFT code recomputed the charge states that are stable or nearly so, on VASP's structures, with its own PAW files and elemental energies. The conditions of growth, the permittivity and HSE06's shift of the band edges weren't recomputed. Our DFT code's orbitals weren't examined, so VASP's runs decide which states count, and which of them move with a band edge. VASP's values are in brackets. Counting from the valence-band top, it has (+1/0) shallow, about 0.019 eV from the conduction-band bottom by a hydrogen-like model (shallow, about 0.019 eV from the conduction-band bottom by a hydrogen-like model). The defect's formation energy in mid-gap is 0.09 eV (0.09 eV). A shallow level comes from our DFT code's own mass, but the search for a deeper state wasn't repeated.", "VASP finds no acceptor level, and the states that our DFT code repeated give none. A shallow level is a hydrogen-like estimate from our DFT code's own mass, and the search for a deeper state wasn't repeated."], "run_times": {"this_calculation": ["Our DFT code, r²SCAN+rVV10 single point, 2 runs (48 atoms, 1 k-point): 25 s and 27 s (charged cell) on 4 vCPUs (AMD EPYC).", "pydefect, finite-size charge corrections: 2 s on 4 vCPUs (Intel Xeon).", "Our DFT code, r²SCAN+rVV10 single point with band energies, 2 runs (4 atoms, 245 k-points): 8 s (bands at 26 k-points) and 9 s (bands at 4 k-points) on 4 vCPUs (AMD EPYC).", "Together these used 4.7 vCPU-minutes."]}}], "notes_on_the_results": {"notes": ["Aligned by the mean electrostatic potential, HSE06's valence-band top lies 0.27 eV below r²SCAN+rVV10's, and its conduction-band bottom 0.25 eV above r²SCAN+rVV10's, whose gap is 1.46 eV with the supercell's settings. These values leave out spin–orbit coupling, which narrows the ground state's gap by 0.23 eV. Unless it is said below, a deep level stays put while those edges move, so its depth changes by that edge's shift.", "The level (+1/0) is shallow: no deeper state of its electron was found by a search that began in PBEsol, and a hydrogen-like model with a calculated band mass of 0.14 free-electron masses binds it by roughly 0.019 eV. No negative state was found to be stable in the gap (though the crossing (+1/−1) lies only 0.30 eV inside the conduction band).", "At a charge of +1, it has 2 Se at 2.43 Å and 2 Te at 2.60 Å, where Zn had 2 Se at 2.48 Å and 2 Te at 2.60 Å.", "At a charge of −1 it or the atoms near it can rearrange, but the best such structure that was found misses being stable by 0.61 eV where it comes nearest: it has 2 Se at 2.54 Å, 2 Zn at 2.66 to 2.93 Å and 1 Te at 2.70 Å, where Zn had 2 Se at 2.48 Å and 2 Te at 2.60 Å, and lies 1.4 Å off the site.", "These energies put the crystal 25 meV per atom above its competing phases of other formulas, which is within the functional's error, so it is taken as level with them, which narrows the chemical potentials' range or fixes them.", "With the Fermi level less than 0.90 eV above the valence-band top its energy is below zero, so it would form until it had pushed the Fermi level back.", "The remaining notes are on the crystal's structure and ground state.", "Another structure of this formula, one from Alexandria in space group I-42d, lies 11 meV per atom below the crystal."]}, "run_times": {"this_property": ["Our DFT code, r²SCAN single point, 2 runs (4 atoms): 8 s (96 k-points) and 14 s (392 k-points) on 4 vCPUs (Intel Xeon).", "Our DFT code, r²SCAN single point with band energies, 3 runs (4 atoms): from 7 s (96 k-points, bands at 3 k-points) to 19 s (96 k-points, bands at 78 k-points) on 4 vCPUs (Intel Xeon), summing to 35 s.", "Our DFT code, HSE06 single point with band energies (4 atoms, 108 k-points, bands at 1 k-point): 13 s on 16 vCPUs (AMD EPYC).", "Our DFT code, r²SCAN DFPT Γ-point phonons, permittivity and Born charges with their ground state (4 atoms, 150 k-points, 968-point k-mesh for the density and further k-points of its own for the field's response): 1.9 min on 4 vCPUs (Intel Xeon).", "pydefect, finite-size charge corrections, 13 runs: 2 to 4 s each on 4 vCPUs (Intel Xeon), summing to 35 s.", "Its runs, timed or not, include those on the perfect crystal, and any on an element, but not those behind its hull of competing phases."]}}